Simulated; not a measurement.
{"formula": "YMnSi2", "space_group": "Cmcm", "property": "magnetic moments under pressure", "method": {"name": "r²SCAN, from cells of slightly less and more volume with the shape and atoms relaxed, at 0 K", "program": "dft", "known_error": "In our tests of r²SCAN on three strongly magnetic metals, the net moment's fall with pressure was within 12% of the measured one in two of them, but three times too small in YFe₂, and in 29 crystals whose d ln m/d ln V was 1 or more, another meta-GGA found no magnetic order in half, and typically differed by a factor of two in the rest."}, "notes": ["The remaining notes are on the crystal's structure and ground state.", "r²SCAN can give a metal moments that are too large, or that the real one lacks, and can choose the wrong order."], "caution": "The crystal's structure or ground state is in some doubt; see the notes after the results.", "structure": {"cell": {"a": 3.931, "b": 17.389, "c": 3.931}, "sites": [["Y", "4c", 0, 0.1007, 0.25], ["Mn", "4c", 0, 0.7494, 0.25], ["Si", "4c", 0, 0.3265, 0.25], ["Si", "4c", 0, 0.4644, 0.25]], "relaxed_in": "r²SCAN", "starting_structure": "a guess, made by putting other elements into another crystal's structure, and relaxing or resizing it with learned potentials"}, "values": {"log_moment_slope_with_log_volume": 1.04, "hydrostatic_bulk_modulus_GPa": 120}, "ground_state": {"method": "r²SCAN", "program": "dft", "energy_above_hull_meV_per_atom": 0, "magnetic_order": "antiferromagnetic", "kind_of_order_is_decided_in_this_method": false}, "notes_on_the_results": {"notes": ["With 2% less and more volume (steps of 0.02 in ln V), and the shape and atoms relaxed, in the same magnetic order, the pressure changes by +2.50 and −2.28 GPa, which is a bulk modulus of 120 GPa. Each 1% of volume changes a by 0.39%, b by 0.33% and c by 0.28%.", "The integral of the spin density's size, which is 0.68 μB per atom, changes by −2.01% when squeezed and by +2.14% when stretched, so d ln m/d ln V is 1.04.", "The remaining notes are on the crystal's structure and ground state.", "The magnetic order is undecided, since the lowest states are too close to rank with confidence."]}, "run_times": {"this_property": ["r²SCAN relaxation in a fixed cell, 6 runs (16 atoms, 324 k-points, spin-polarised): from 12 s (3 steps) to 46 s (4 steps) on 16 vCPUs, summing to 3.2 min."]}}